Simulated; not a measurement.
{"formula": "LaGd3O4Br4", "space_group": "Amm2", "property": "magnetic ordering temperature, exchange couplings and magnons", "method": {"name": "r²SCAN+rVV10 fit to collinear orders' energies, with a classical Monte Carlo", "program": "The DFT code and UppASD 6.0.2", "known_error": "Our tests had too few crystals with such spins to give its error."}, "notes": ["These values belong to the calculated collinear order, which may well not be the real one, and another order would have others.", "The couplings are from the energies of collinear orders, with the relaxed crystal held. 16 runs were made, in cells of up to 24 atoms. The k-meshes have 16 to 32 points.", "The Curie–Weiss temperature is much rougher than an ordering temperature, and can have the wrong sign where couplings compete.", "A coupling's neighbours are the number of such pairs that an atom of its first site has, on average.", "With the same couplings, quantum spins S would have mean-field and Curie–Weiss temperatures (S + 1)/S times as large as these classical ones.", "The model leaves out the spins' dipolar energy, which matters where they order at a few kelvin.", "An element's sites are numbered as they come in the structure.", "The remaining notes are on the crystal's structure and ground state.", "The gap in r²SCAN+rVV10 is typically 20 to 30% too narrow, by our tests.", "r²SCAN+rVV10 can choose the wrong magnetic order, or give one to a crystal that really has none."], "caution": "Some of these results are doubtful; see the notes after them.", "values": {"neel_temperature_K": 2.2, "mean_field_temperature_K": 11, "curie_weiss_temperature_K": -18, "model_keeps_the_order": true, "magnon_bandwidth_meV": 1.0, "fastest_magnon_speed_km_per_s": 0.22, "mean_spins_with_what_they_induce_μB": {"Gd1": 7.0, "Gd2": 7.0}, "chief_couplings": [{"pair": "Gd1–Gd2", "distance_Å": 3.59, "neighbours": 4, "spins": "opposed", "J_meV": -1.26}, {"pair": "Gd2–Gd2", "distance_Å": 3.94, "neighbours": 1, "spins": "opposed", "J_meV": -0.4}, {"pair": "Gd2–Gd2", "distance_Å": 3.94, "neighbours": 2, "spins": "parallel", "J_meV": -0.37}, {"pair": "Gd2–Gd2", "distance_Å": 3.97, "neighbours": 1, "spins": "parallel", "J_meV": -0.34}, {"pair": "Gd2–Gd2", "distance_Å": 5.57, "neighbours": 2, "spins": "opposed", "J_meV": -0.03}, {"pair": "Gd2–Gd2", "distance_Å": 5.59, "neighbours": 2, "spins": "parallel", "J_meV": -0.02}, {"pair": "Gd1–Gd1", "distance_Å": 3.94, "neighbours": 2, "spins": "parallel", "J_meV": -0.36}]}, "structure": {"cell": {"a": 3.943, "b": 7.895, "c": 15.816}, "sites": [["La", "2a", 0, 0, 0], ["Gd", "2a", 0, 0, 0.4882], ["Gd", "4e", 0.5, 0.2488, 0.846], ["O", "2b", 0.5, 0, 0.416], ["O", "2b", 0.5, 0, 0.919], ["O", "4d", 0, 0.2468, 0.4174], ["Br", "2a", 0, 0, 0.2432], ["Br", "2a", 0, 0, 0.7488], ["Br", "4e", 0.5, 0.2356, 0.5927]], "relaxed_in": "r²SCAN+rVV10", "starting_structure": "a calculated one from the Materials Project"}, "ground_state": {"method": "r²SCAN+rVV10", "program": "dft", "energy_above_hull_meV_per_atom": 8, "magnetic_order": "antiferromagnetic", "kind_of_order_is_decided_in_this_method": false}, "notes_on_the_results": {"notes": ["They are fitted to E = −Σ J e·e over pairs of unit vectors, so a positive J favours parallel spins. There are 8 couplings, out to 6.3 Å, which take in those of longer bonds. Of the couplings, 1 is too small to tell from none, and taken as none. The fit misses the energies by 0.00 meV per spin, where those energies span 3.7 meV per spin.", "All of one atom's couplings add up to: Gd1 +4.32, Gd2 +1.86 meV. In such a sum each counts as positive where it favours this order. In the model, parallel spins lie 3.7 meV per spin above this order, with the structure held.", "In the model this order is stable against every small turn, so no spiral, canting or other order lies lower.", "In one direction its order has next to no stiffness, since its layers or chains are hardly coupled or since couplings cancel, and a lone layer or chain of such spins never quite orders. So the Monte Carlo's figure is only an estimate: the temperature at which the order spreads across the finite sample that was simulated, or across one of its layers. Whether and where the real crystal orders would depend on its anisotropy and on quantum fluctuations, which are left out.", "The magnons are from linear spin-wave theory without anisotropy. The long waves' speed in the slowest direction couldn't be settled.", "The remaining notes are on the crystal's structure and ground state.", "The magnetic order is undecided, since the lowest states are too close to rank with confidence.", "The gap depends on the order: in r²SCAN+rVV10 and on the same k-points, another state, with a net moment of 7.0 μB per formula unit, has a gap that is 0.07 eV narrower."]}, "run_times": {"this_property": ["r²SCAN+rVV10 single point, 9 runs (24 atoms, spin-polarised): from 10 s (16 k-points) to 26 s (3×3×3 k-mesh) on 16 vCPUs (Intel Xeon), summing to 2.8 min.", "r²SCAN+rVV10 single point, 7 runs (spin-polarised): from 31 s (12 atoms, 32 k-points) to 62 s (24 atoms, 16 k-points) on 4 vCPUs (Intel Xeon), summing to 5.3 min.", "UppASD, classical Heisenberg Monte Carlo temperature scan with the model's ground state and spin waves (6 spins and 26 couplings per cell, supercells of some thousands of spins): 60 s on 16 vCPUs (Intel Xeon).", "Together these used 82 vCPU-minutes."]}}